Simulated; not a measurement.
{"film": "amorphous Ga–Zn oxide (Ga:Zn = 5:1)", "defect": "an oxygen vacancy", "method": "Plane-wave PAW DFT in VASP 6.6.1, with the potentials In_d, Ga_d_GW, Zn, O and H, at 450 eV, in a periodic amorphous cell of about 72 metal atoms, made self-consistent at the one k-point (¼, ¼, ¼). Each run begins with a rough one in PBEsol, which in a charged cell gives a BRMIX warning, as it starts from neutral atoms. Every run is a single point at a structure that r²SCAN relaxed in our DFT code, in a cell that a learned potential had quenched. A defect's structure is a minimum from a search about one site. It needn't be the lowest there, nor its charge the stable one. The cell has one defect for about 100 O, and a uniform background cancels any charge. Its O are matched to the perfect film's by the least movement, which also names any vacant site, and a distance from the defect is from the nearest of that site and its H. r²SCAN and LAK are meta-GGAs, and HSE06 is a screened hybrid. A quadrupole coupling, as NMR sees it, is C_Q = eQV_zz/h, where V_zz is the largest principal value in size of the electric field gradient at the nucleus, with the atoms at rest and no spin. η is that tensor's asymmetry, from 0 to 1, and near 1 the sign of C_Q means little. Q is 2.85783 for ²H, −25.58 for ¹⁷O, 772 for ¹¹⁵In, 107 for ⁷¹Ga and 122 for ⁶⁷Zn, in mb (Pyykkö, Mol. Phys. 116, 1328, 2018), the last good to 8%. The cores are frozen, so their polarisation is left out. The atoms described are any H, any hydroxyl's O, the nearest metal to any H on metal and, where electrons are trapped, the nearby metal or pair of metals whose spheres gain most s electrons in r²SCAN. Beside an H, those must also match the metals that hold the electrons in our DFT code. If that leaves no O or no metal, the most changed one is added, which is that within 4 Å whose 1s level the defect moves most, up or down. In, Ga and Zn count as bonded to O within 2.65, 2.35 and 2.5 Å, and to H within 2.45, 2.2 and 2.25, and H to O within 1.3.", "film's_making": "The film is modelled by 8 cubic, periodic and stoichiometric cells of 174 atoms, with no surface and no hydrogen of their own. A learned potential cooled each from a melt, at 10 K/ps from 1,900 to 700 K, at no pressure. r²SCAN relaxed the cells to zero pressure, though a cube keeps a shear stress of about 1 GPa, and aged them: it put a vacancy (neutral, and +2) or a proton at each O, or a hydride beside each metal atom, relaxed, undid that and relaxed again, and kept any form that was over 0.04 eV lower with no O–O or metal–metal bond. A wider search can still find lower ones. A sputtered or ALD film isn't made so, and its structure may differ.", "known_errors": "Against PySCF's r²SCAN with all electrons in 11 small molecules, the gradients at In, Ga and Zn were on average 10 to 12% too small with the usual potentials, and 2 to 4% with semicore ones, which free the next s and p shells. With either they were about 4% too small at O, and 3% too large at H. In four cells of amorphous InGaZnO₄, semicore potentials raised In's by 10%, Ga's by 9% and Zn's by 4%. No value here is corrected for that. In five defects' cells with the usual potentials, a cutoff of 600 eV or four k-points moved an element's in r²SCAN by under 1% on average. No larger cell was tried, and no second code has repeated a film.", "lab_check": "Against seven measured couplings of Zn, Ga and O in crystalline oxides and hydroxides, r²SCAN's median miss was 20%, which misses our bar of 15%, LAK's 20% and HSE06's 18%. r²SCAN's were 20 to 26% too small at three Ga, 43% at the one Zn, and up to 17% too large at three O. With semicore potentials, which we tried afterwards, its median miss was 18%. We found none at In or H, or in a film.", "series": "Quadrupole couplings: oxygen vacancies in amorphous Ga–Zn oxide (Ga:Zn = 5:1)", "cell": {"name": "cell 5, site 145", "atoms_with_no_defect": "Ga60 Zn12 O102", "side_Å": 12.83, "film's_density_g/cm³": 5.2}, "charge": "0", "metals_about_the_vacant_site_in_the_perfect_film": "Ga3", "atoms_within_4_Å_of_the_defect_or_described_below,_by_their_numbers_in_this_cell,_xyz_in_Å": "the vacant site: 0.00 0.00 0.00; Ga 37: 0.58 0.83 1.14; Ga 54: 0.97 -1.43 0.19; O 125: -0.29 2.00 -0.07; Ga 44: -0.95 1.44 -1.65; O 167: -0.61 0.64 2.55; O 134: 0.58 -2.19 -1.68; O 112: 2.84 -0.98 0.09; O 78: -0.04 0.47 -3.02; Ga 22: -1.82 -0.69 2.46; O 129: 2.05 2.02 1.65; O 148: -0.80 -2.28 2.32; O 86: 1.79 -0.90 2.69; Ga 19: 1.11 -1.00 -3.02; O 143: 2.64 1.79 -1.14; O 154: -1.99 -2.74 -0.29; O 75: -3.14 -0.55 1.22; O 160: 1.41 -3.23 0.61; O 113: -2.66 1.06 -2.21; Ga 15: 3.47 0.18 -1.18; Ga 28: -1.15 -2.95 -1.89; O 108: -1.89 -1.61 -3.01; O 101: -2.92 2.62 0.08; Ga 9: -1.45 3.58 0.72; O 100: -0.45 2.98 -2.59; O 137: 2.84 -0.58 -2.73", "nuclei": [{"nucleus": "¹⁷O of atom 86", "is": "the most changed O within 4 Å", "neighbours_(and_how_many_O_each_metal_has)": "Ga at 1.80 Å (4 O), Ga at 1.81 Å (4 O)", "from_the_defect_Å": 3.35, "in_the_perfect_film": "Ga at 1.84 Å (4 O), Ga at 1.85 Å (4 O), Ga at 2.02 Å (4 O)", "moved_from_there_Å": 0.43, "in_the_perfect_film_in_r²SCAN": {"C_Q_MHz": 4.39, "η": 0.47}, "C_Q_MHz": {"r²SCAN": -4.64, "LAK": -4.37, "HSE06": -4.87}, "η": {"r²SCAN": 0.58, "LAK": 0.56, "HSE06": 0.57}}, {"nucleus": "⁷¹Ga of atom 54", "is": "a metal with a share of the trapped electrons", "neighbours": "O at 1.90, 1.93 and 2.05 Å; nearest metal Ga at 2.49 Å", "from_the_defect_Å": 1.74, "in_the_perfect_film": "O at 1.84, 1.85, 1.91 and 2.02 Å; nearest metal Ga at 2.73 Å", "moved_from_there_Å": 0.31, "s_electrons_gained_in_r²SCAN": 0.16, "in_the_perfect_film_in_r²SCAN": {"C_Q_MHz": -30.2, "η": 0.42}, "C_Q_MHz": {"r²SCAN": -35.4, "LAK": -37.0, "HSE06": -36.9}, "η": {"r²SCAN": 0.55, "LAK": 0.52, "HSE06": 0.52}}, {"nucleus": "⁷¹Ga of atom 37", "is": "a metal with a share of the trapped electrons", "neighbours": "O at 1.86, 1.89 and 1.96 Å; nearest metal Ga at 2.49 Å", "from_the_defect_Å": 1.52, "in_the_perfect_film": "O at 1.85, 1.86, 1.89, 2.00 and 2.22 Å; nearest metal Zn at 2.86 Å", "moved_from_there_Å": 0.74, "s_electrons_gained_in_r²SCAN": 0.07, "in_the_perfect_film_in_r²SCAN": {"C_Q_MHz": 22.4, "η": 0.7}, "C_Q_MHz": {"r²SCAN": 11.1, "LAK": 11.9, "HSE06": 11.6}, "η": {"r²SCAN": 0.25, "LAK": 0.41, "HSE06": 0.3}}], "other_atoms_within_4_Å": {"columns": "the atom (and its neighbours), its distance from the defect in Å, C_Q in MHz in the perfect film in r²SCAN, the same here in r²SCAN, LAK and HSE06, and η here in r²SCAN", "rows": ["O 125 (Ga3, was Ga3Zn) 2.03 2.11 5.42 5.10 5.56 0.48", "Ga 44 (4 O, was 5 O) 2.39 -20.2 -25.7 -25.8 -27.0 0.85", "O 167 (Ga2Zn) 2.69 -5.31 5.15 4.78 5.33 0.69", "O 134 (Ga3) 2.82 3.35 3.46 3.30 3.60 0.63", "O 112 (Ga3) 3.01 5.52 5.39 5.10 5.60 0.51", "O 78 (Ga3) 3.06 6.30 6.96 6.63 7.11 0.28", "Ga 22 (4 O) 3.14 18.5 17.3 17.4 17.8 0.60", "O 129 (Ga3) 3.32 6.07 6.73 6.35 6.94 0.30", "O 148 (Ga3) 3.35 4.43 5.84 5.58 5.98 0.51", "Ga 19 (4 O) 3.37 12.6 -14.3 -14.3 -14.9 0.50", "O 143 (Ga2Zn) 3.39 5.23 5.07 4.71 5.25 0.62", "O 154 (Ga3) 3.40 5.76 5.72 5.35 5.89 0.52", "O 75 (Ga3) 3.41 5.01 4.84 4.54 4.99 0.32", "O 160 (Ga2Zn) 3.58 5.09 5.20 4.89 5.40 0.46", "O 113 (Ga2Zn) 3.61 5.48 5.37 5.06 5.52 0.67", "Ga 15 (4 O) 3.67 -7.0 7.7 7.6 7.9 0.84", "Ga 28 (4 O) 3.68 18.1 -20.0 -20.1 -21.0 0.88", "O 108 (Ga3) 3.90 6.23 6.22 5.90 6.37 0.35", "O 101 (Ga2Zn) 3.92 5.00 5.16 4.85 5.30 0.21", "Ga 9 (5 O) 3.93 -8.0 -27.5 -27.8 -28.7 0.10", "O 100 (Ga2Zn, was Ga3Zn) 3.97 -2.86 2.05 1.96 2.15 0.53", "O 137 (Ga2Zn) 3.98 4.86 -5.17 -4.93 -5.32 0.90"]}, "run_times": ["r²SCAN ground state, with core levels and field gradients, in VASP, 2 runs (173 to 174 atoms): 496 to 583 s each on 16 vCPUs (AMD EPYC, Intel Xeon).", "LAK ground state, with core levels and field gradients, in VASP (173 atoms): 634 s on 16 vCPUs (AMD EPYC).", "HSE06 ground state, with core levels and field gradients, in VASP (173 atoms): 4,942 s on 16 vCPUs (AMD EPYC)."]}